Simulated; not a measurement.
{"formula": "Sc6Te3SeS2", "space_group": "C2/m", "property": "relaxed structure and formation energy", "method": {"name": "r²SCAN", "program": "dft", "known_error": "On compounds other than oxides and halides in our tests, it missed measured formation enthalpies by 0.06 eV per atom and volumes by 1.6% on average. Its competing phases and elements may have used any of our builds. Put on one zero, their energies agreed within 0.13 meV per atom in nine of ten, but about one magnetic run in fifty ended in another state."}, "notes": ["A learned potential took the relaxation's first steps, and DFT finished it. No distortion of lower symmetry was looked for, except any that an order of spins or orbitals brings, so the crystal may be unstable against one.", "The values with spin–orbit coupling rest on a further run, with no atom moved. All the others leave it out.", "The hull is built from a list of measured and predicted phases of these elements, in the same method. Most of those were relaxed by a learned potential and then loosely by DFT, which in a few left the potential's cell as it was.", "In our tests the cohesive energies of 22 transition metals missed by 0.4 eV per atom on average, and a compound carries its elements' errors in proportion.", "The states at the Fermi level are averaged over about 0.1 eV.", "A label such as Sc1 counts that element's sites, in the structure's order.", "Our list of phases has no other structure of this formula, so none was compared."], "structure": {"cell": {"a": 6.792, "b": 11.76, "c": 6.929, "beta": 109.02}, "sites": [["Sc", "4i", 0.2149, 0, 0.6999], ["Sc", "8j", 0.2438, 0.3244, 0.7038], ["Te", "2a", 0, 0, 0], ["Te", "4g", 0, 0.3379, 0], ["Se", "2d", 0, 0.5, 0.5], ["S", "4h", 0, 0.1674, 0.5]], "relaxed_in": "r²SCAN", "before_relaxation": {"source": "a calculated one from the Alexandria database", "space_group": "C2/m", "cell": {"a": 6.792, "b": 11.773, "c": 6.952, "beta": 108.99}, "sites": [["Sc", "4i", 0.2156, 0, 0.6992], ["Sc", "8j", 0.2432, 0.3247, 0.7032], ["Te", "2a", 0, 0, 0], ["Te", "4g", 0, 0.338, 0], ["Se", "2d", 0, 0.5, 0.5], ["S", "4h", 0, 0.1673, 0.5]]}}, "values": {"formation_energy_eV_per_atom": -1.659, "energy_above_hull_meV_per_atom": 51, "cohesive_energy_eV_per_atom": 4.94, "band_gap_eV": 0.0, "states_at_fermi_level_per_eV_per_atom": 0.39, "unenhanced_sommerfeld_coefficient_mJ_per_K2_per_mol_of_atoms": 0.92, "density_g_per_cm3": 5.05, "volume_Å3_per_atom": 21.8, "magnetic_order": "none", "formation_energy_with_spin_orbit_eV_per_atom": -1.654, "band_gap_with_spin_orbit_eV": 0.0, "states_at_fermi_level_with_spin_orbit_per_eV_per_atom": 0.39, "dimensions_of_bonding": 3, "is_polar": false, "nearest_neighbours_Å": {"Sc–S": 2.57, "Sc–Se": 2.72, "Sc–Te": 2.9}, "neighbours": {"Sc1": "2 S at 2.57 Å, 1 Se at 2.72 Å, 3 Te (1 at 2.90 and 2 at 3.01 Å) and 3 Sc (1 at 3.30 and 2 at 3.56 Å) [ScS₂SeTe₃ octahedron, angles 78 to 100°]", "Sc2": "2 S at 2.57 and 2.58 Å, 1 Se at 2.73 Å, 3 Te (1 at 2.92 and 2 at 3.03 Å) and 3 Sc (1 at 3.35, 1 at 3.56 and 1 at 3.58 Å) [ScS₂SeTe₃ octahedron, angles 80 to 99°]", "Te1": "6 Sc (2 at 2.90 and 4 at 3.03 Å)", "Te2": "6 Sc (2 at 2.92, 2 at 3.01 and 2 at 3.03 Å)", "Se": "6 Sc (2 at 2.72 and 4 at 2.73 Å)", "S": "6 Sc (4 at 2.57 and 2 at 2.58 Å)"}, "lowest_mixture_of_other_formulas": [{"formula": "Sc2TeS", "space_group": "P6_3/mmc", "share_of_atoms": 0.667, "formation_energy_eV_per_atom": -1.759, "structure_is_by_analogy": true}, {"formula": "Sc2TeSe", "space_group": "P6_3/mmc", "share_of_atoms": 0.333, "formation_energy_eV_per_atom": -1.611, "structure_is_by_analogy": true}], "energy_above_that_mixture_meV_per_atom": 51}, "notes_on_the_results": {"notes": ["Through its 3 Te, 1 Se and 2 S, each Sc shares edges with 12 Sc, and corners with 6 Sc (Sc–S/Se/Te–Sc 174 to 180°).", "The formation energy is relative to hcp Sc (ferromagnetic in r²SCAN, unlike the real metal; the moments lower that metal by about 40 meV per Sc atom), trigonal Te, trigonal Se and orthorhombic S₈.", "No lower state came from starting with parallel spins."]}, "run_times": {"relaxation_and_ground_state": ["The learned potential PET-MAD, first guess at the structure, which DFT may not use (12 atoms): 15 s on 4 vCPUs (AMD EPYC).", "r²SCAN single point, 2 runs (12 atoms): 19 s (135 k-points, light settings) and 27 s (32 k-points, spin-polarised) on 4 vCPUs (AMD EPYC).", "r²SCAN single point, 3 runs (12 atoms): from 11 s (135 k-points, spin-polarised, light settings) to 13 s (360 k-points) on 16 vCPUs (AMD EPYC), summing to 35 s.", "r²SCAN relaxation (12 atoms, 160 k-points, 5 steps): 15 s on 16 vCPUs (AMD EPYC).", "r²SCAN single point with band energies (12 atoms, 192 k-points, bands at 222 k-points): 20 s on 16 vCPUs (AMD EPYC).", "r²SCAN single point with density of states (12 atoms, 84 k-points, 672-point k-mesh for the density of states): 14 s on 16 vCPUs (AMD EPYC).", "r²SCAN+SOC single point with density of states (12 atoms, 84 k-points, 672-point k-mesh for the density of states): 52 s on 16 vCPUs (AMD EPYC).", "Together these used 40 vCPU-minutes."]}}